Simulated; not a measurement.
{"formula": "Sc4SiSb", "space_group": "P2_1/m", "property": "Bader charges", "method": {"name": "r²SCAN, with Bader's analysis of the density", "program": "our DFT code", "known_error": "In our tests on over 100 crystals, our DFT code's and VASP's mean charges of an element differed by 0.01 e in the median, and by about 0.3 e at most, in perchlorates, where our DFT code's match a calculation with all the electrons."}, "notes": ["Sites are numbered by element in the order of the structure's list, and are given only where an element's atoms differ by 0.05 e or more.", "A Bader charge is not an oxidation state: in a salt it's usually smaller, and in an alloy it also counts how the atoms share the space.", "Our own script averages the atoms' charges, and gives any maximum of the density on a bond between two like atoms of a non-metal or metalloid to those atoms.", "Electrons between the atoms, as in an electride, count as an atom's unless the density has a maximum there.", "The values leave out spin–orbit coupling.", "The remaining notes are on the crystal's structure and ground state.", "r²SCAN can give a metal moments that are too large, or that the real one lacks, and can choose the wrong order."], "caution": "The crystal's structure or ground state is in some doubt; see the notes after the results.", "structure": {"cell": {"a": 5.481, "b": 6.057, "c": 7.921, "beta": 97.63}, "sites": [["Sc", "2e", 0.1482, 0.25, 0.0462], ["Sc", "2e", 0.8283, 0.25, 0.6528], ["Sc", "4f", 0.3398, 0.5058, 0.7387], ["Si", "2e", 0.6537, 0.25, 0.963], ["Sb", "2e", 0.232, 0.25, 0.4144]], "relaxed_in": "r²SCAN", "starting_structure": "a calculated one from the Alexandria database"}, "values": {"mean_charges_e": {"Sc": 1.19, "Si": -2.4, "Sb": -2.08}, "charges_of_unlike_sites_e": {"Sc1": 1.38, "Sc2": 1.19, "Sc3": 1.11}, "mean_basin_volumes_Å3": {"Sc": 14.3, "Si": 31.9, "Sb": 39.1}, "electrons_outside_the_atoms_per_formula_unit": 0.3}, "ground_state": {"method": "r²SCAN", "program": "our DFT code", "energy_above_hull_meV_per_atom": 90, "magnetic_order": "antiferromagnetic", "kind_of_order_is_decided_in_this_method": false}, "notes_on_the_results": {"notes": ["The density has maxima away from the nuclei, whose 0.30 electrons per formula unit belong to no atom.", "The remaining notes are on the crystal's structure and ground state.", "The magnetic order is undecided, since the lowest states are too close to rank with confidence."]}, "run_times": {"this_property": ["Our DFT code, r²SCAN single point with Bader charges (24 atoms, 180 k-points, spin-polarised): 61 s on 16 vCPUs (AMD EPYC)."]}}